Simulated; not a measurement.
{"formula": "Mg2HgSe3", "space_group": "Cc", "property": "spin–orbit splittings at the band edges", "method": {"name": "r²SCAN with spin–orbit coupling", "program": "dft", "known_error": "In our tests on 11 semiconductors with no atom heavier than tellurium, r²SCAN's split-off energies were typically 5% under the measured ones (in Carrier and Wei, arXiv:cond-mat/0403409), while its gaps are usually too narrow, and its spin splittings have had only one test against measurement (Sakano et al., arXiv:1205.3005)."}, "notes": ["The bands, and so the gap, were made self-consistent with spin–orbit coupling, with no atom moved.", "The remaining notes are on the crystal's structure and ground state.", "The gap in r²SCAN+rVV10 is typically 20 to 30% too narrow, by our tests."], "values": {"r²SCAN_gap_without_the_coupling_eV": 1.77, "r²SCAN_gap_with_the_coupling_eV": 1.68, "valence_top_at": "Γ", "conduction_bottom_at": "Γ", "valence_spin_splitting_meV": 1, "valence_spin_splitting_coefficient_α_eV_Å": 0.08, "conduction_spin_splitting_meV": 0, "conduction_spin_splitting_coefficient_α_eV_Å": "under 0.05"}, "structure": {"cell": {"a": 7.338, "b": 12.708, "c": 7.362, "beta": 109.62}, "sites": [["Mg", "4a", 0, 0.0822, 0], ["Mg", "4a", 0.0043, 0.249, 0.5005], ["Hg", "4a", 0.0033, 0.4138, 0.0002], ["Se", "4a", 0.3706, 0.0878, 0.1162], ["Se", "4a", 0.3745, 0.257, 0.6311], ["Se", "4a", 0.3895, 0.4162, 0.1309]], "relaxed_in": "r²SCAN+rVV10", "starting_structure": "a calculated one from the Alexandria database"}, "ground_state": {"method": "r²SCAN+rVV10", "program": "dft", "energy_above_hull_meV_per_atom": 33, "magnetic_order": "none"}, "notes_on_the_results": {"notes": ["Without the coupling, the valence edge at Γ has three levels within 64 meV. With it, the second pair of levels there lies 39 meV lower than the first, and the third 337 meV lower. The closest fit to one threefold level has a split-off energy of 314 meV. That doesn't count as a value, since without the coupling another level lies 511 meV lower, and the coupling here may be strong enough to mingle the two.", "Without the coupling, the conduction edge isn't a threefold level that lies clear of the other bands, so it gets no split-off energy.", "Spins at the valence edge: the band's two branches lie within 1 meV of each other. Near Γ they part by 2αk, with a linear coefficient α of 0.08 eV Å along [1 0 −2] and next to nothing across it. The spins keep mostly to one axis, along [0 1 0]. Their component along it makes up 95% of their squared length, with each direction of k weighted by its splitting squared. By the same measure, Rashba's pattern makes up 63%. But the spin–orbit field that splits the branches keeps less to one axis than the spins do, since they follow it more fully along some axes than along others. The field's share, which is the largest α² over the sum of α² along α's three principal axes, is 83%, and counts as the overall share.", "Spins at the conduction edge: the band's two branches lie within 1 meV of each other. Near Γ they have no splitting that is linear in k, or one with a coefficient under 0.05 eV Å."]}, "run_times": {"this_property": ["r²SCAN single point, 2 runs (12 atoms): 12 s (3×3×3 k-mesh) and 37 s (5×5×5 k-mesh) on 4 vCPUs (AMD EPYC).", "r²SCAN single point with band energies (12 atoms, 3×3×3 k-mesh, bands at 78 k-points): 17 s on 16 vCPUs (AMD EPYC).", "r²SCAN single point with band energies (12 atoms, 3×3×3 k-mesh, bands at 5 k-points): 17 s on 4 vCPUs (AMD EPYC).", "r²SCAN+SOC single point with band energies (12 atoms, 3×3×3 k-mesh, with a search for the band edges over many further k-points): 3.6 min on 16 vCPUs (AMD EPYC).", "Together these used 67 vCPU-minutes."]}}